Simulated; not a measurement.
{"formula": "LiHI", "space_group": "C2/m", "property": "band gap", "method": {"name": "HSE06, without phonons or spin–orbit coupling, but for the values that name the coupling", "program": "dft"}, "notes": ["HSE06's band edges were sought on its k-mesh, at points where the ground state's bands lie at or near their edges, and where its own levels pointed to a narrower gap. So a place that symmetry doesn't fix is usually taken from those bands, and is only rough.", "The change that spin–orbit coupling makes to the gap is from HSE06 made self-consistent with it.", "Coordinates of k are in the reciprocal axes of the conventional cell."], "values": {"band_gap_eV": 5.75, "gap_type": "indirect", "valence_top_at": "near k = (0, 0.1, 0.5)", "conduction_bottom_at": "zone-boundary point k = (1, 0, −0.5)", "least_direct_gap_eV": 6.09, "least_direct_gap_at": "zone-boundary point k = (0, 0, 0.5)", "band_gap_with_spin_orbit_eV": 5.44, "least_direct_gap_with_spin_orbit_eV": 5.77}, "structure": {"cell": {"a": 7.978, "b": 4.623, "c": 8.465, "beta": 90.56}, "sites": [["Li", "4i", 0.1664, 0, 0.373], ["H", "4i", 0.4593, 0, 0.9782], ["I", "4i", 0.1685, 0, 0.7061]], "relaxed_in": "r²SCAN+rVV10", "starting_structure": "a calculated one from the Alexandria database"}, "ground_state": {"method": "r²SCAN+rVV10", "program": "dft", "energy_above_hull_meV_per_atom": 29, "band_gap_eV": 5.18, "band_gap_with_spin_orbit_eV": 4.9, "magnetic_order": "none"}, "notes_on_the_results": {"on_the_method": {"known_error": "In our tests on ten ionic halides to which it gave 4 to 6 eV, HSE06 was 1.1 to 2.6 eV narrower than the measured band gap."}}, "run_times": {"this_property": ["HSE06 single point with band energies, 2 runs (6 atoms): 6 s (30 k-points, bands at 2 k-points) and 7 s (36 k-points, bands at 4 k-points) on 16 vCPUs (Intel Xeon).", "HSE06+SOC single point with band energies (6 atoms, 30 k-points, bands at 2 k-points): 27 s on 16 vCPUs (Intel Xeon).", "Together these used 11 vCPU-minutes."]}}